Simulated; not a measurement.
{"formula": "YIrZn", "space_group": "P-62m", "property": "relaxed structure and formation energy", "method": {"name": "r²SCAN", "program": "our DFT code", "known_error": "On alloys and other crystals with few anions or none in our tests, it missed measured formation enthalpies by 0.05 eV per atom and volumes by 1.5% on average. Its competing phases and elements may have used any of our builds. Put on one zero, their energies agreed within 0.13 meV per atom in nine of ten, but about one magnetic run in fifty ended in another state."}, "notes": ["A learned potential took the relaxation's first steps, and DFT finished it. No distortion of lower symmetry was looked for, except any that an order of spins or orbitals brings, so the crystal may be unstable against one.", "The values with spin–orbit coupling rest on a further run, with no atom moved. All the others leave it out. In our tests on six compounds, our DFT code and VASP differed by 0.01 eV per atom on average in the coupling's effect on the formation energy.", "The hull is built from a list of measured and predicted phases of these elements, in the same method. Most of those were relaxed by a learned potential and then loosely by DFT, which in a few left the potential's cell as it was.", "In our tests the cohesive energies of 22 transition metals missed by 0.4 eV per atom on average, and a compound carries its elements' errors in proportion.", "The states at the Fermi level are averaged over about 0.1 eV.", "A label such as Ir1 counts that element's sites, in the structure's order.", "The formation energy is relative to hcp Y (ferromagnetic in r²SCAN, unlike the real metal; the moments lower that metal by about 40 meV per Y atom), fcc Ir and hcp Zn."], "values": {"formation_energy_eV_per_atom": -0.73, "energy_above_hull_meV_per_atom": 20, "cohesive_energy_eV_per_atom": 4.97, "band_gap_eV": 0.0, "states_at_fermi_level_per_eV_per_atom": 0.44, "unenhanced_sommerfeld_coefficient_mJ_per_K2_per_mol_of_atoms": 1.05, "density_g_per_cm3": 10.16, "volume_Å3_per_atom": 18.88, "magnetic_order": "none", "formation_energy_with_spin_orbit_eV_per_atom": -0.706, "band_gap_with_spin_orbit_eV": 0.0, "states_at_fermi_level_with_spin_orbit_per_eV_per_atom": 0.46, "dimensions_of_bonding": 3, "is_polar": false, "nearest_neighbours_Å": {"Ir–Zn": 2.62, "Y–Ir": 2.88}, "neighbours": {"Y": "5 Ir (1 at 2.88 and 4 at 2.91 Å) and 6 Zn (2 at 3.15 and 4 at 3.19 Å)", "Ir1": "6 Zn at 2.62 Å and 3 Y at 2.88 Å", "Ir2": "3 Zn at 2.72 Å and 6 Y at 2.91 Å", "Zn": "4 Ir (2 at 2.62 and 2 at 2.72 Å), 2 Zn at 2.99 Å and 6 Y (2 at 3.15 and 4 at 3.19 Å)"}, "shortest_distances_of_other_pairs_Å": {"Y–Y": 3.71, "Ir–Ir": 3.93}, "lowest_mixture_of_other_formulas": [{"formula": "Y2Ir2Zn", "space_group": "Immm", "share_of_atoms": 0.714, "formation_energy_eV_per_atom": -0.843, "structure_is_from": "OQMD"}, {"formula": "YIrZn4", "space_group": "F-43m", "share_of_atoms": 0.286, "formation_energy_eV_per_atom": -0.487, "structure_is_from": "Alexandria"}], "energy_above_that_mixture_meV_per_atom": 11}, "structure": {"cell": {"a": 7.068, "c": 3.928}, "sites": [["Y", "3f", 0.4074, 0, 0], ["Ir", "1a", 0, 0, 0], ["Ir", "2d", "1/3", "2/3", 0.5], ["Zn", "3g", 0.7555, 0, 0.5]], "relaxed_in": "r²SCAN", "before_relaxation": {"source": "a calculated one from the Open Quantum Materials Database", "space_group": "P-62m", "cell": {"a": 7.111, "c": 3.956}, "sites": [["Y", "3f", 0.4063, 0, 0], ["Ir", "1a", 0, 0, 0], ["Ir", "2d", "1/3", "2/3", 0.5], ["Zn", "3g", 0.7539, 0, 0.5]]}}, "notes_on_the_results": {"notes": ["The crystal lies 20 meV per atom above another structure of this formula, one built by analogy with a form of YRhZn, in space group Pnma. That structure has a formation energy of −0.750 eV per atom and 18.8 Å³ per atom, and is listed with 12 atoms in its primitive cell. On its own mesh of k-points, that structure's gap is zero in r²SCAN.", "No lower state came from starting with parallel spins."]}, "run_times": {"relaxation_and_ground_state": ["The learned potential PET-MAD, first guess at the structure, which DFT may not use (9 atoms): 11 s on 4 vCPUs (AMD EPYC).", "Our DFT code, r²SCAN single point, 5 runs (9 atoms): from 15 s (225 k-points, light settings) to 35 s (637 k-points) on 4 vCPUs (Intel Xeon), summing to 2.4 min.", "Our DFT code, r²SCAN relaxation (9 atoms, 270 k-points, 4 steps): 41 s on 4 vCPUs (Intel Xeon).", "Our DFT code, r²SCAN relaxation (9 atoms, 637 k-points, 4 steps): 15 s on 16 vCPUs (Intel Xeon).", "Our DFT code, r²SCAN single point with band energies (9 atoms, 360 k-points, bands at 144 k-points): 11 s on 16 vCPUs (AMD EPYC).", "Our DFT code, r²SCAN single point with density of states (9 atoms, 128 k-points, 1,024-point k-mesh for the density of states): 33 s on 4 vCPUs (Intel Xeon).", "Our DFT code, r²SCAN+SOC single point with density of states (9 atoms, 128 k-points, 1,024-point k-mesh for the density of states): 58 s on 16 vCPUs (Intel Xeon).", "Together these used 38 vCPU-minutes."]}}